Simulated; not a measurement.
{"defect": "Al in place of Hf", "place": "7.7 Å from the electrode's outer plane at interface 2, in the orthorhombic Hf₀.₅Zr₀.₅O₂", "stack": "orthorhombic Hf₀.₅Zr₀.₅O₂ between TiN(111) electrodes", "series": ["Al in place of the oxide's cation, in a stack of orthorhombic Hf₀.₅Zr₀.₅O₂ between TiN(111) electrodes, by its depth", "Impurities in place of the oxide's cation in the middle of the oxide, in a stack of orthorhombic Hf₀.₅Zr₀.₅O₂ between TiN(111) electrodes, by the element", "Al in place of the oxide's cation in the middle of the oxide, for orthorhombic Hf₀.₅Zr₀.₅O₂ between electrodes, by the electrode"], "model": "The clean cell has 356 atoms and an area of 160 Å², with sides of 15.2 and 10.5 Å. It repeats the electrode and the oxide with no vacuum, so it's a shorted capacitor with two interfaces, whose outer planes of metal are 17.9 Å apart. The electrode is 7 atomic planes of rock-salt TiN(111), ending in Ti. It's strained by +1.6% and +1.3% in the plane, to fit the oxide, which has r²SCAN's lattice. The oxide has its exact formula, with no further oxygen for the electrode. Its interior is polarised across the layers, from interface 2 towards interface 1, and its planes of Hf and Zr alternate. From interface 1 to 2, its planes of 12 cations have 12, 24, 24, 24, 24, 24 and 12 O atoms before, between and after them. The learned potential PET-MAD annealed its faces from 2200 K, with springs that kept the electrode whole and the layers from mixing. r²SCAN took the lowest of 3 such stacks, tried 28 local disturbances on it (none of the last round lowered it by over 0.06 eV), and relaxed its atoms and period. It is one model, and a real interface has many structures.", "method": "Plane-wave PAW DFT, with waves that fade out about a cutoff of 510 eV and end at 561, a shifted 2×2×1 k-mesh and 0.2 eV of Gaussian smearing, extrapolated to none. The meta-GGA r²SCAN and the screened hybrid HSE06 each relaxed all the atoms, and the meta-GGA LAK is a single point on r²SCAN's structures. Each functional's last run had a search for lower electronic states, and a free spin unless a note says otherwise. A hybrid gives the oxide the widest gap of these, and is the least suited to the metal. The learned potential PET-MAD relaxed 13 starts at this site. r²SCAN relaxed 3 of the resulting forms, and then the lowest with its ions moved as for a higher and a lower charge. HSE06 began from r²SCAN's lowest, from any near rival of another charge, and with those moves if a level lay near the Fermi level. Before r²SCAN's lowest form was chosen, another learned potential relaxed 64 distortions of the best so far, which gave no new form to try. The lattice is the clean stack's. Every formation energy includes r²SCAN's step to a 4×4×1 mesh, which is +0.01 eV. The oxide's band edges are its bulk's in the same functional, lined up by the potential at its inner atoms. The cell is neutral, so any charge on the defect comes from the electrodes, whose Fermi level sets it. Every value is for this cell's 6.3 × 10¹³ defects per cm², with no correction to a lone defect. Inside the oxide that density favours smaller charges, lowers a positive defect's levels and raises a negative one's. No value has vibrations or temperature.", "known_errors": "Against 10 measured barriers for electrons, in stacks with stoichiometric interfaces, HSE06 was 1.34 eV off on average (42% of their size), mostly too low. That failed our check, as it did no better between like cases than predicting no change. Against 8 measured barriers for electrons, in stacks with oxidised interfaces, HSE06 was 0.80 eV off on average (25% of their size), mostly too low. That failed our check, as it did no better between like cases than predicting no change. A defect's shift of the barrier had the measured sign in 9 of 9 cases in HSE06, as a median over sites, though 7 of those medians were under 0.1 eV. No formation energy or size of a shift was checked. Where this model's barriers differ from a real gate's, a defect inside the oxide can take another charge there, and its energy differs by about its charge times that. In r²SCAN, doubling the cell's area (at one k-point) lowered the formation energies of charged defects inside the oxide by 0.07 to 0.21 eV in HfO₂ (four cases, averaging 3.5% of their mean size) and by 0.4 to 0.5 eV in SiO₂ (three, 23%). It moved two in amorphous Al₂O₃ by −0.1 and +0.7 eV, the second of which had rebuilt the small cell's glass, and two at an interface by up to 0.06 eV. A harder search, from other random starts, agreed within 0.02 eV in 22 of 23 sampled cases, and lowered one O vacancy in a glass by 1.4 eV (23%). Both used only PET-MAD. Further starts from another learned potential lowered 5 of 50 cases by over 0.1 eV, by a median of 0.4 eV (19%) and up to 4.8, and the method says whether this case had those. No search annealed, so a lower form can still be missed, above all in a glass.", "notes": ["In LAK and r²SCAN the oxide's inner atoms hold a little charge at the Fermi level, in the tails of the electrode's states or in states of their own.", "With a free spin HSE06 makes a false magnet of this electrode (0.10 μB on its average atom), so its values here have no spin.", "In LAK and r²SCAN the spins of far atoms differ from the clean stack's, which adds noise to that energy."], "conventions": "A formation energy exchanges atoms with fcc Al and hcp Hf. A solid element has its r²SCAN structure and no spin, and a hybrid's energy for a metal is a doubtful zero. Edges and peaks count from the Fermi level, and the near atoms' places from the defect, with z rising through the oxide from interface 1 to 2. The barrier runs from the Fermi level to the oxide's conduction edge, and HSE06's is for its own relaxed stack. The bands' shift fades towards a far electrode because the two are shorted. A peak is one in the density of Kohn–Sham states on the oxide's atoms near the defect, between −5 and +2.8 eV, and isn't a charge transition level. An orbital of both spins that lay wholly on those atoms would count as two states. The defect's charge state counts from the clean site, and is inferred from the count of electrons, the spin and the electrode's gain of Bader electrons, where those agree. Other charge states are given if they were found within 0.7 eV in r²SCAN, or 0.35 in HSE06. The electrode's gain is a tenth to four fifths of the charge, since the oxide's polarisation offsets part of it, and its outer layer can take part.", "the_site_in_the_clean_stack_in_r²SCAN": [{"atom": "Hf261", "bonds_angstrom": ["O 2.05", "O 2.07", "O 2.10", "O 2.11", "O 2.15", "O 2.24", "O 2.36"], "bader_charge": 2.73}], "formation_energy_eV": {"HSE06": 1.63, "LAK": 1.6, "r²SCAN": 1.67}, "inferred_charge_state": {"HSE06": "not clear", "LAK": "not clear", "r²SCAN": "not clear"}, "electron_barrier_of_the_clean_interface_eV": {"HSE06": 0.74, "LAK": 0.54, "r²SCAN": 0.55}, "agreement_of_the_functionals": {"formation_energy": "the same sign in all, with a spread of 0.07 eV, or 4% of its mean size"}, "relaxed_structure": {"HSE06": {"bonds_angstrom": {"Al357": {"O287": 1.86, "O249": 1.88, "O238": 1.93, "O252": 2.01, "O275": 2.01}}, "largest_move_of_a_host_atom_angstrom": {"within 5 Å": 0.34, "beyond": 0.1}, "near_atoms_angstrom": {"Al357": [0.0, 0.0, 0.0], "O287": [0.84, -0.5, 1.58], "O249": [1.34, 1.0, -0.86], "O238": [-1.37, -0.79, -1.11], "O252": [0.94, -1.57, -0.82], "O275": [-1.13, 1.27, 1.07], "O274": [-1.58, -1.34, 1.44], "O240": [-1.38, 1.86, -1.43], "O286": [1.53, 2.17, 1.61], "Zr228": [-0.09, -2.21, -2.49], "Zr300": [-0.1, -2.29, 2.5], "Zr297": [2.44, 0.37, 2.41], "Zr305": [-2.49, 0.35, 2.44], "Zr233": [-2.51, 0.36, -2.46], "O215": [0.86, -0.49, -3.4], "Hf272": [-2.53, -2.51, 0.02], "Zr225": [2.44, 0.42, -2.61]}}, "r²SCAN": {"bonds_angstrom": {"Al357": {"O287": 1.85, "O249": 1.88, "O238": 1.92, "O275": 2.0, "O252": 2.01}}, "largest_move_of_a_host_atom_angstrom": {"within 5 Å": 0.32, "beyond": 0.11}}}, "electrons": {"HSE06": {"oxide_edges_nearest_the_defect_in_the_clean_stack_eV": {"valence": -4.79, "conduction": 0.77}, "those_edges_as_the_layer_of_defects_shifts_them_eV": {"valence": -4.7, "conduction": 0.86}, "peaks_that_it_adds_in_that_gap": "none found", "bader_electrons_gained_by_the_electrode": -0.11, "bader_charges": {"Al357": 2.58, "O287": -1.46, "O249": -1.49, "O238": -1.49, "O252": -1.42, "O275": -1.46}, "their_changes_from_the_clean_stack": {"O287": -0.1, "O249": -0.11, "O238": -0.1, "O252": -0.05, "O275": -0.07}, "shift_of_the_oxide's_bands_eV_by_distance_from_that_interface": {"3 Å": 0.04, "6 Å": 0.07, "9 Å": 0.09, "12 Å": 0.07, "14 Å": 0.0}}, "LAK": {"oxide_edges_nearest_the_defect_in_the_clean_stack_eV": {"valence": -4.06, "conduction": 0.52}, "those_edges_as_the_layer_of_defects_shifts_them_eV": {"valence": -3.98, "conduction": 0.6}, "peaks_that_it_adds_in_that_gap": "none found", "bader_electrons_gained_by_the_electrode": -0.03, "bader_charges": {"Al357": 2.6, "O287": -1.45, "O249": -1.49, "O238": -1.48, "O275": -1.46, "O252": -1.41}, "their_changes_from_the_clean_stack": {"O287": -0.1, "O249": -0.11, "O238": -0.1, "O275": -0.08, "O252": -0.05}, "spin_on_the_near_atoms_muB": 0.0, "shift_of_the_oxide's_bands_eV_by_distance_from_that_interface": {"3 Å": 0.04, "6 Å": 0.06, "9 Å": 0.07, "12 Å": 0.06, "14 Å": 0.02}}, "r²SCAN": {"oxide_edges_nearest_the_defect_in_the_clean_stack_eV": {"valence": -3.93, "conduction": 0.52}, "those_edges_as_the_layer_of_defects_shifts_them_eV": {"valence": -3.85, "conduction": 0.6}, "peaks_that_it_adds_in_that_gap": "none found", "bader_electrons_gained_by_the_electrode": 0.0, "bader_charges": {"Al357": 2.59, "O287": -1.44, "O249": -1.47, "O238": -1.47, "O275": -1.44, "O252": -1.4}, "their_changes_from_the_clean_stack": {"O287": -0.11, "O249": -0.12, "O238": -0.1, "O275": -0.08, "O252": -0.05}, "spin_on_the_near_atoms_muB": 0.0, "shift_of_the_oxide's_bands_eV_by_distance_from_that_interface": {"3 Å": 0.04, "6 Å": 0.07, "9 Å": 0.07, "12 Å": 0.06, "14 Å": 0.02}}}, "run_times": ["search of the defect's forms with the learned potential PET-MAD (356 atoms): 174 s on 16 vCPUs (AMD EPYC).", "relaxation with r²SCAN (356 atoms): 15 s on one H200.", "single point with r²SCAN (356 atoms): 3,447 s on 32 vCPUs (AMD EPYC).", "relaxation with r²SCAN, 3 runs (356 atoms): 2,199 to 5,017 s each on 32 vCPUs (AMD EPYC, AMD EPYC 9755).", "relaxation with r²SCAN, 2 runs (356 atoms): 98 to 136 s each on one H100.", "relaxations with a learned potential, and not DFT (356 atoms): 9 s on one shared H100.", "single point with r²SCAN, 2 runs (356 atoms): 109 to 159 s each on one H100.", "single point with r²SCAN (356 atoms): 243 s on one H200.", "single point with HSE06, 2 runs (356 atoms): 126 to 2,699 s each on one H200.", "relaxation with HSE06, 2 runs (356 atoms): 71 to 89 s each on one H100.", "single point with HSE06, 2 runs (356 atoms): 137 to 142 s each on one H100.", "single point with LAK (356 atoms): 6,548 s on 32 vCPUs (AMD EPYC).", "single point with LAK (356 atoms): 168 s on one H100."]}